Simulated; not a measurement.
{"material": "amorphous SiO₂/largely crystalline HfO₂ with an oxide layer of 75% Al and 25% Sr", "family": "dipole layers between amorphous silica and largely crystalline hafnia", "design": {"dopant": "Al", "codopant": "Sr", "share": 25}, "added_cations_1e14_per_cm2": {"Al": 5.44, "Sr": 1.81}, "method": "Learned potentials made this structure. NEP89 quenched the two films, and PET-MAD relaxed them, and then, with every mass set to 25 u, melted the middle of the stack at 5000 K, held it at 3200 K for 4.5 ps, cooled it to 1400 K in 9 ps and then to 100 K, and relaxed it. r²SCAN at 500 eV (PAW, Γ point, dipole correction) then relaxed it for up to 12 steps, towards 0.12 eV/Å. Atoms tagged 0 stayed where the potentials put them, and those tagged 2 moved as one body. The undoped stacks' and crystalline oxides' values were calculated beforehand in the DFT code, with the same PAW files. A threshold shift is the vacuum step of a blank, which is the same stack with a layer of HfO₂, less this stack's.", "check_against_measurements": "This method missed its check: for six elements, differences between mean shifts were 0.32 V off, where 0.25 was allowed and predicting no change gives 0.44. That supports a large change's direction, and not its size. The other quantities are unchecked. Measured with Al alone, in other stacks: +40 mV for each 10¹⁴/cm² (Suarez-Segovia et al., IEEE Electron Device Letters), and +0.12 V for 0.56 nm of its oxide (Zheng et al., IEEE Transactions on Electron Devices, 2022). Measured with Sr alone, in other stacks: the most negative of five caps of unknown dose (Kirsch et al., Applied Physics Letters, 2008), whose shifts were 0.25 to 0.6 V in size (Sivasubramani et al., VLSI Symposium 2007).", "limits": "There is no silicon channel, gate metal or fixed charge, and the layer was put at the interface by hand. The potentials have no explicit long-range electrostatics. PET-MAD's energies favour large dipoles more than r²SCAN's do, so it probably exaggerates differences between layers. The slab's free faces can set its gap. The melt's height is fixed by an assumed volume for each oxide, which the added thickness mostly repeats.", "note": "This is one small glass. Its step scatters from glass to glass by 0.6 to 1.2 V, depending on the layer, so only the mean of many is a prediction. A state's shares are as the DFT code divides it among the atoms, and another division would give other shares.", "zero_of_the_shifts": "The blank only adds HfO₂ to HfO₂, which should shift nothing, yet its vacuum step lies 0.26 ± 0.05 V from that of the stack with no layer, for an unknown cause. So the zero of these shifts is unsure by about that much, and those from the blank were mostly more negative than the measured ones. This layer's mean shift is negative from the blank and positive from the stack with no layer, so the calculation doesn't show which way it moves a threshold.", "threshold_shift_of_all_cells_V": {"mean": -0.218, "standard_error": 0.081, "cells": 128, "mean_from_the_stack_with_no_layer": 0.046}, "r2SCAN": {"vacuum_step_hafnia_less_silica_eV": -1.472, "slab_gap_eV": 4.309, "highest_filled_state_shares": {"O": 0.94, "Si": 0.0, "Hf": 0.03, "Al": 0.03, "Sr": 0.0}, "lowest_empty_state_shares": {"O": 0.39, "Si": 0.0, "Hf": 0.6, "Al": 0.0, "Sr": 0.0}, "threshold_shift_V": -0.357, "largest_force_left_eV_per_angstrom": 0.061, "dopants": {"Al": {"effective_coordination_number": 4.08, "oxygen_bond_angstrom": 1.803, "share_of_its_oxygens_on_Si": 0.44, "share_of_its_oxygens_on_Hf": 0.5}, "Sr": {"effective_coordination_number": 5.02, "oxygen_bond_angstrom": 2.551, "share_of_its_oxygens_on_Si": 0.7, "share_of_its_oxygens_on_Hf": 0.3}}, "Si_O_Si_bridges": 42, "oxygens_on_one_Si": 12, "O_O_bonds": 0}, "structure_from_the_learned_potentials": {"cell_angstrom": [10.5, 10.5, 29.0], "elements": "O O Si O O Si O O O O Si Si O Si O O Si Si Si O Si O O O Si Si O O O O Si Si O O O O Si O O O O O Si O Si Si O Si O O O O Si O O O O O O O O Si O Si Si Si O O Si O O O O O Hf O O O O O O Hf Hf Hf Hf O Hf Hf O O O O O O O Hf O Hf O O O O O O Hf O Hf Hf O O Hf O Hf O O O O O Hf Hf Hf O O Hf O O O Hf O O O Hf Hf O O Hf O O O O Hf Hf O O O Al O Al Al Sr Al O O O O O O O O Al Sr O Al", "tags": "1001110011011110011100101001010001101000000101000011000101100111111101012112212121111221111122222121122112221122212211111111222211122122121122221111111111111111111", "positions_angstrom": [[9.367, 7.708, 11.972], [4.109, 6.675, 7.556], [1.584, 4.051, 8.079], [9.178, 10.377, 11.974], [7.666, 6.064, 10.842], [2.065, 3.231, 10.858], [2.352, 7.379, 5.803], [8.678, 5.124, 7.696], [3.0, 2.038, 10.247], [8.908, 3.479, 9.809], [1.629, 8.667, 6.524], [8.726, 6.245, 12.067], [3.058, 6.598, 13.154], [1.515, 9.48, 9.391], [7.521, 8.461, 15.077], [1.655, 8.47, 8.15], [7.398, 9.168, 8.612], [4.672, 6.524, 12.967], [7.614, 10.312, 11.511], [6.906, 1.24, 11.294], [3.836, 0.393, 6.381], [2.869, 3.189, 7.612], [4.873, 5.014, 13.665], [0.127, 3.354, 7.915], [2.045, 1.246, 16.214], [7.943, 5.652, 6.332], [7.91, 9.407, 5.512], [0.384, 9.028, 10.404], [6.96, 10.434, 7.692], [2.992, 9.832, 10.057], [5.672, 6.67, 7.976], [6.789, 10.482, 6.072], [5.194, 10.15, 5.831], [1.38, 0.515, 8.769], [5.298, 7.77, 13.806], [5.534, 3.272, 6.738], [10.221, 9.062, 11.884], [0.074, 8.82, 6.036], [6.182, 8.06, 8.672], [6.534, 6.389, 6.645], [7.602, 4.289, 5.46], [2.514, 9.981, 6.129], [3.943, 3.288, 6.382], [6.824, 9.424, 12.593], [9.007, 8.393, 6.238], [6.291, 9.04, 14.071], [3.984, 0.674, 7.987], [2.973, 6.073, 6.55], [8.116, 2.613, 7.363], [3.692, 1.853, 5.627], [0.541, 2.739, 11.343], [1.782, 4.3, 9.671], [9.042, 3.619, 8.211], [3.614, 4.779, 5.728], [7.008, 1.477, 5.427], [5.169, 6.303, 11.432], [8.846, 6.849, 5.686], [2.804, 3.855, 12.092], [9.883, 5.116, 11.742], [8.65, 8.45, 7.837], [5.913, 5.393, 8.944], [2.952, 0.783, 9.244], [8.579, 2.923, 12.296], [9.645, 3.589, 11.256], [6.955, 2.681, 12.057], [6.228, 5.378, 10.578], [0.685, 9.317, 13.094], [6.277, 3.842, 11.137], [7.038, 2.917, 6.197], [7.7, 9.568, 10.102], [1.665, 5.462, 7.301], [5.66, 10.34, 14.794], [0.43, 5.964, 23.566], [9.209, 4.172, 17.91], [2.372, 4.343, 19.532], [8.07, 7.705, 21.558], [5.349, 0.71, 21.753], [1.272, 4.461, 17.557], [8.114, 2.453, 23.512], [1.279, 7.685, 17.605], [0.424, 2.464, 23.572], [5.434, 9.307, 18.344], [2.544, 7.707, 19.352], [10.33, 6.081, 17.73], [5.006, 5.993, 17.846], [0.422, 9.466, 23.573], [6.822, 4.204, 23.139], [7.977, 7.847, 19.516], [9.294, 9.471, 19.902], [3.99, 2.402, 19.891], [9.574, 0.792, 18.087], [6.181, 4.52, 18.572], [8.07, 4.202, 21.554], [8.114, 9.45, 23.518], [5.349, 4.209, 21.749], [1.572, 7.715, 23.144], [0.099, 0.712, 21.756], [2.828, 0.656, 19.404], [2.82, 7.721, 21.557], [4.008, 9.423, 19.9], [7.26, 10.064, 17.525], [8.07, 0.701, 21.56], [5.349, 7.712, 21.751], [0.625, 2.104, 16.172], [5.052, 2.616, 18.009], [0.097, 7.714, 21.757], [4.234, 2.46, 22.039], [6.82, 7.705, 23.142], [6.786, 2.167, 18.997], [8.08, 0.891, 15.105], [1.57, 0.714, 23.147], [8.119, 5.949, 23.513], [9.485, 2.459, 22.041], [9.177, 2.465, 19.926], [5.673, 2.458, 23.566], [2.865, 9.466, 23.517], [6.283, 2.544, 13.5], [1.459, 2.464, 19.363], [7.908, 4.049, 19.441], [0.102, 9.436, 18.056], [10.482, 2.605, 18.001], [6.686, 5.715, 15.936], [6.429, 7.396, 18.35], [8.004, 0.612, 19.382], [2.82, 4.212, 21.553], [2.87, 5.964, 23.508], [2.868, 2.467, 23.515], [9.487, 5.958, 22.04], [3.939, 6.055, 19.8], [9.287, 7.829, 18.056], [5.826, 2.837, 16.016], [9.483, 9.461, 22.044], [6.819, 0.704, 23.144], [4.521, 0.626, 18.062], [5.676, 5.958, 23.563], [4.237, 5.961, 22.035], [8.817, 5.93, 19.804], [0.099, 4.209, 21.755], [1.289, 6.04, 19.612], [1.509, 9.467, 19.616], [1.575, 4.212, 23.142], [4.233, 9.462, 22.042], [5.672, 9.457, 23.57], [2.82, 0.718, 21.56], [2.037, 4.365, 14.829], [8.283, 9.912, 16.034], [3.985, 7.854, 17.807], [2.69, 4.16, 16.41], [5.596, 4.531, 15.236], [10.381, 1.051, 13.972], [2.921, 4.832, 13.477], [4.183, 5.251, 16.12], [10.019, 9.572, 16.1], [6.692, 9.526, 19.896], [3.72, 4.22, 18.105], [9.59, 6.306, 15.954], [2.164, 0.322, 14.95], [1.819, 0.33, 17.592], [3.167, 2.391, 16.581], [6.434, 1.483, 14.892], [1.761, 8.4, 14.921], [8.032, 6.069, 13.501], [8.033, 6.578, 15.179]]}, "structure_after_r2SCAN": {"cell_angstrom": [10.5, 10.5, 29.0], "elements": "O O Si O O Si O O O O Si Si O Si O O Si Si Si O Si O O O Si Si O O O O Si Si O O O O Si O O O O O Si O Si Si O Si O O O O Si O O O O O O O O Si O Si Si Si O O Si O O O O O Hf O O O O O O Hf Hf Hf Hf O Hf Hf O O O O O O O Hf O Hf O O O O O O Hf O Hf Hf O O Hf O Hf O O O O O Hf Hf Hf O O Hf O O O Hf O O O Hf Hf O O Hf O O O O Hf Hf O O O Al O Al Al Sr Al O O O O O O O O Al Sr O Al", "tags": "1001110011011110011100101001010001101000000101000011000101100111111101012112212121111221111122222121122112221122212211111111222211122122121122221111111111111111111", "positions_angstrom": [[9.414, 7.713, 11.985], [4.109, 6.675, 7.556], [1.584, 4.051, 8.079], [9.188, 10.386, 11.971], [7.732, 6.109, 10.744], [2.113, 3.234, 10.836], [2.352, 7.379, 5.803], [8.678, 5.124, 7.696], [3.021, 2.032, 10.217], [8.931, 3.453, 9.812], [1.629, 8.667, 6.524], [8.781, 6.246, 11.981], [3.119, 6.536, 13.161], [1.474, 9.507, 9.356], [7.622, 8.331, 14.99], [1.655, 8.47, 8.15], [7.398, 9.168, 8.612], [4.734, 6.492, 12.934], [7.619, 10.324, 11.541], [6.889, 1.269, 11.564], [3.836, 0.393, 6.381], [2.869, 3.189, 7.612], [4.969, 4.961, 13.526], [0.127, 3.354, 7.915], [2.197, 1.012, 16.106], [7.943, 5.652, 6.332], [7.91, 9.407, 5.512], [0.279, 9.071, 10.299], [6.96, 10.434, 7.692], [2.933, 9.843, 10.058], [5.672, 6.67, 7.976], [6.789, 10.482, 6.072], [5.194, 10.15, 5.831], [1.372, 0.539, 8.721], [5.345, 7.716, 13.814], [5.534, 3.272, 6.738], [10.232, 9.083, 11.821], [0.074, 8.82, 6.036], [6.182, 8.06, 8.672], [6.534, 6.389, 6.645], [7.602, 4.289, 5.46], [2.514, 9.981, 6.129], [3.943, 3.288, 6.382], [6.883, 9.298, 12.526], [9.007, 8.393, 6.238], [6.386, 8.951, 14.022], [3.984, 0.674, 7.987], [2.973, 6.073, 6.55], [8.116, 2.613, 7.363], [3.692, 1.853, 5.627], [0.597, 2.737, 11.348], [1.789, 4.305, 9.666], [9.042, 3.619, 8.211], [3.614, 4.779, 5.728], [7.008, 1.477, 5.427], [5.235, 6.366, 11.39], [8.846, 6.849, 5.686], [2.899, 3.859, 12.032], [9.958, 5.144, 11.649], [8.65, 8.45, 7.837], [5.913, 5.393, 8.944], [2.938, 0.778, 9.226], [8.676, 2.967, 12.315], [9.714, 3.602, 11.229], [7.05, 2.781, 12.15], [6.282, 5.417, 10.56], [0.789, 9.346, 12.943], [6.369, 3.896, 11.188], [7.038, 2.917, 6.197], [7.662, 9.7, 10.074], [1.665, 5.462, 7.301], [5.813, 10.291, 14.718], [0.526, 5.708, 23.434], [9.369, 3.958, 17.786], [2.539, 4.136, 19.392], [8.166, 7.45, 21.425], [5.445, 0.454, 21.62], [1.44, 4.205, 17.435], [8.21, 2.198, 23.38], [1.447, 7.442, 17.424], [0.52, 2.208, 23.439], [5.575, 9.052, 18.22], [2.705, 7.438, 19.199], [10.51, 5.838, 17.524], [5.229, 5.739, 17.571], [0.518, 9.211, 23.44], [6.918, 3.949, 23.007], [8.121, 7.582, 19.38], [9.421, 9.223, 19.764], [4.117, 2.169, 19.772], [9.737, 0.544, 17.964], [6.329, 4.312, 18.473], [8.166, 3.947, 21.422], [8.21, 9.195, 23.386], [5.445, 3.954, 21.617], [1.668, 7.46, 23.011], [0.195, 0.456, 21.623], [2.967, 0.401, 19.266], [2.916, 7.465, 21.424], [4.142, 9.145, 19.758], [7.418, 9.874, 17.397], [8.166, 0.446, 21.427], [5.445, 7.457, 21.619], [0.776, 1.866, 16.086], [5.204, 2.39, 17.948], [0.193, 7.459, 21.624], [4.33, 2.205, 21.906], [6.916, 7.45, 23.01], [6.945, 1.948, 18.906], [8.273, 0.759, 14.992], [1.666, 0.459, 23.014], [8.215, 5.694, 23.38], [9.581, 2.204, 21.909], [9.329, 2.225, 19.786], [5.769, 2.202, 23.434], [2.961, 9.21, 23.385], [6.469, 2.769, 13.681], [1.626, 2.209, 19.221], [8.055, 3.818, 19.312], [0.248, 9.179, 17.939], [10.628, 2.376, 17.911], [6.777, 5.507, 15.8], [6.614, 7.169, 18.155], [8.144, 0.368, 19.243], [2.917, 3.957, 21.421], [2.966, 5.709, 23.375], [2.964, 2.212, 23.383], [9.583, 5.703, 21.908], [4.05, 5.8, 19.698], [9.476, 7.547, 17.962], [6.02, 2.619, 16.042], [9.579, 9.206, 21.912], [6.915, 0.449, 23.012], [4.678, 0.381, 17.972], [5.773, 5.703, 23.431], [4.333, 5.706, 21.903], [8.927, 5.681, 19.723], [0.195, 3.954, 21.623], [1.413, 5.806, 19.45], [1.653, 9.203, 19.477], [1.671, 3.957, 23.009], [4.329, 9.206, 21.91], [5.768, 9.202, 23.438], [2.916, 0.463, 21.428], [2.132, 4.152, 14.743], [8.46, 9.765, 15.921], [4.161, 7.564, 17.656], [2.86, 3.894, 16.291], [5.808, 4.224, 14.983], [10.582, 1.07, 13.835], [3.042, 4.763, 13.464], [4.367, 4.893, 15.909], [10.161, 9.328, 15.983], [6.831, 9.269, 19.751], [3.892, 4.024, 17.964], [9.678, 6.108, 15.79], [2.317, 0.163, 14.796], [1.99, 0.05, 17.447], [3.322, 2.142, 16.487], [6.637, 1.38, 14.897], [1.802, 8.29, 14.761], [8.057, 5.983, 13.383], [8.107, 6.438, 15.073]]}, "run_times": ["melt and quench of 2 cells with the learned potential PET-MAD, 64 runs (163 atoms): 3,071 to 5,896 s each on 4 vCPUs (AMD EPYC, Intel Xeon).", "r²SCAN relaxation, 128 runs (163 atoms): 116 to 960 s each on 16 vCPUs (AMD EPYC, Intel Xeon).", "HSE06 single point, 4 runs (163 atoms): 497 to 855 s each on 16 vCPUs (AMD EPYC, Intel Xeon)."]}